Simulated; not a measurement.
{"formula": "Mg2Si2AsP3", "space_group": "C2", "property": "lattice thermal conductivity", "of": {"temperature_K": 300}, "method": {"name": "the phonons' Boltzmann equation with three-phonon, four-phonon and isotope scattering, and wave-like tunnelling between branches, on forces from r²SCAN", "program": "The DFT code, phono3py 4.13 and FourPhonon 1.3, with our own scripts for the force constants", "known_error": "In our test of r²SCAN near 300 K on 44 crystals that are bonded in three dimensions, it lay typically 13% above single crystals' measured values and 50% above polycrystals', and one in ten was off by a factor of 2."}, "notes": ["As and P are ordered here on sites with like surroundings, over which a real sample may mix them at random. The conductivity is the ordered model's. Scattering by disorder is left out, so the disordered alloy's may be several times lower, above all where it mixes unlike masses.", "The conductivity is a mean over directions, for the perfect lattice as it is at 0 K, whether or not that survives to this temperature.", "The force constants were fitted to the forces in 178 randomly displaced supercells, with Born charges found by perturbation theory with r²SCAN.", "The strongest bonds set the cubic forces' share, which says little of a loosely held atom.", "The carriers' medians are weighted by the heat that each mode carries, and that of the free path needn't be the product of the other two. These medians follow whichever modes still carry the heat, so more scattering can raise them.", "Branches are counted from the lowest at each wavevector.", "The phonons' mesh has 1,210 wavevectors, and a listed mode's share of the heat is that of all its equivalent wavevectors together. The modes nearest Γ also stand for the longer waves that the mesh misses, so their shares, and those of the lowest frequencies, depend on the mesh.", "Tunnelling between branches is in the conductivity, and is left out of the shares of the heat and of the medians.", "The grains' walls are taken to scatter every phonon. The values by axis within one grain have the bulk crystal's tunnelling.", "An element's sites are numbered in the order in which the structure lists them.", "Wavevectors q are in the reciprocal axes of the conventional cell.", "The remaining notes are on the crystal's structure and ground state.", "The gap in r²SCAN is typically 20 to 30% too narrow, by our tests."], "values": {"conductivity_W_per_m_K": 20, "conductivity_by_axis_W_per_m_K": {"a": 19, "b": 18, "c": 21}, "principal_conductivities_W_per_m_K": [18, 19, 22], "isotopically_pure_conductivity_W_per_m_K": 20, "conductivity_in_100_nm_grains_W_per_m_K": 8.3, "conductivity_by_axis_within_one_100_nm_grain_W_per_m_K": {"a": 7.8, "b": 7.8, "c": 8.7}, "frequency_below_which_heat_is_carried_in_100_nm_grains_cm-1": {"50%": 89, "90%": 213}, "percent_of_heat_by_the_lowest_three_branches_in_100_nm_grains": 61, "lattice_thermal_diffusivity_mm2_per_s": 12, "isochoric_heat_capacity_MJ_per_m3_K": 1.63, "heat_carriers": {"median_free_path_nm": 190, "median_speed_km_per_s": 3.6, "median_lifetime_ps": 47, "percent_of_heat_capacity_that_carries_half_the_heat": 0.76}, "frequency_below_which_heat_is_carried_cm-1": {"50%": 58, "90%": 153}, "percent_of_heat_by_frequency_cm-1": {"0 to 25": 9, "25 to 50": 30, "50 to 75": 26, "75 to 100": 14, "100 to 125": 6, "125 to 150": 5, "150 to 175": 3, "175 to 200": 2, "200 to 225": 2, "over 225": 4}, "percent_of_heat_by_branch": {"1": 29, "2": 30, "3": 23, "4": 2, "5": 3, "6": 2, "7 to 24": 11}, "modes_that_carry_the_most_heat": [{"branch": 3, "at": "q = (0, 0, 1/11)", "equivalent_wavevectors": 2, "frequency_cm-1": 43, "speed_km_per_s": 7.0, "lifetime_ps": 130, "percent_of_heat": 2.5}, {"branch": 2, "at": "q = (0, 1/11, 0)", "equivalent_wavevectors": 2, "frequency_cm-1": 23, "speed_km_per_s": 4.2, "lifetime_ps": 370, "percent_of_heat": 2.2}, {"branch": 1, "at": "q = (0, 0, 1/11)", "equivalent_wavevectors": 2, "frequency_cm-1": 20, "speed_km_per_s": 4.4, "lifetime_ps": 260, "percent_of_heat": 1.9}, {"branch": 3, "at": "q = (1/5, 0, −1/11)", "equivalent_wavevectors": 2, "frequency_cm-1": 46, "speed_km_per_s": 6.9, "lifetime_ps": 100, "percent_of_heat": 1.9}, {"branch": 3, "at": "q = (1/5, 1/11, 0)", "equivalent_wavevectors": 4, "frequency_cm-1": 58, "speed_km_per_s": 6.7, "lifetime_ps": 67, "percent_of_heat": 1.9}, {"branch": 3, "at": "q = (0, 1/11, 1/11)", "equivalent_wavevectors": 4, "frequency_cm-1": 57, "speed_km_per_s": 7.0, "lifetime_ps": 61, "percent_of_heat": 1.9}, {"branch": 1, "at": "q = (1/5, 0, 0)", "equivalent_wavevectors": 2, "frequency_cm-1": 28, "speed_km_per_s": 4.3, "lifetime_ps": 260, "percent_of_heat": 1.8}, {"branch": 3, "at": "q = (0, 1/11, 0)", "equivalent_wavevectors": 2, "frequency_cm-1": 36, "speed_km_per_s": 6.7, "lifetime_ps": 120, "percent_of_heat": 1.8}], "heat_capacity_weighted_anharmonic_linewidth_percent_of_frequency": 0.62, "cubic_forces_at_classical_thermal_displacements_percent_of_harmonic": 17, "four_phonon_percent_of_heat_carrying_phonons_scattering": 6, "tunnelling_percent_of_conductivity": 1}, "structure": {"cell": {"a": 11.771, "b": 5.752, "c": 5.788, "beta": 118.86}, "sites": [["Mg", "4c", 0.129, 0, 0.8723], ["Si", "4c", 0.127, 0.512, 0.3821], ["As", "2a", 0, 0.2937, 0], ["P", "2b", 0, 0.7171, 0.5], ["P", "4c", 0.2502, 0.2594, 0.7063]], "relaxed_in": "r²SCAN", "starting_structure": "a calculated one from the Open Quantum Materials Database"}, "ground_state": {"method": "r²SCAN", "program": "dft", "energy_above_hull_meV_per_atom": 3, "magnetic_order": "none"}, "notes_on_the_results": {"notes": ["The direction of the lowest principal value lies along b.", "The conductivity would be 7% higher without four-phonon scattering, and 1% lower in the relaxation-time approximation.", "Our own correction for the longest sound waves, which phono3py's mesh samples poorly, gives 14% of the conductivity.", "By the fitted force constants, the lowest optical mode at Γ is 114 cm⁻¹, with 37% of its kinetic energy on As, 30% on P (19% on P2 and 11% on P1) and 25% on Mg; and the lowest mode of the waves that double the cell, at q = (1, 0, 1/2), is 70 cm⁻¹, with 56% of its kinetic energy on As, 15% on Mg, 15% on P (14% on P2) and 13% on Si.", "A separate calculation of its harmonic spectrum, by frozen waves, found no imaginary mode at its own wavevectors."]}, "run_times": {"this_property": ["Drawing of randomly displaced supercells: 2 s on 4 vCPUs (AMD EPYC).", "r²SCAN single point, 70 runs: from 7 s (40 atoms, 2×2×2 k-mesh) to 18 s (40 atoms, 12 k-points) on 16 vCPUs (AMD EPYC), summing to 13 min.", "r²SCAN single point, 112 runs: from 10 s (24 atoms, 9 k-points) to 41 s (32 atoms, 12 k-points) on 4 vCPUs (AMD EPYC), summing to 39 min.", "r²SCAN DFPT permittivity and Born charges with their ground state (8 atoms, 96 k-points, further k-points of its own for the field's response): 26 s on 16 vCPUs (AMD EPYC).", "phono3py and FourPhonon, phonon Boltzmann transport with three-phonon scattering and randomly sampled four-phonon processes, after a fit of force constants to given forces (8 atoms, 1,210 three-phonon q-points): 6.4 min on 16 vCPUs (AMD EPYC).", "Together these used 8.0 vCPU-hours."]}}